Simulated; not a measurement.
{"formula": "Cu2HgSnSeS3", "space_group": "Cm", "property": "point defect", "of": {"defect": "Se vacancy"}, "method": {"name": "HSE06 supercell at one k-point, with the atoms held where r²SCAN left them after a search in PBEsol, and corrected for its size", "program": "VASP 6.6.1, with our DFT code for the band gap and the permittivities, and pydefect 0.10.1 for the correction", "known_error": "Seven anion vacancies' levels were 0.5 eV from measured ones on average; those tests had no host whose gap r²SCAN closes."}, "notes": ["Charges from +2 to −2 were calculated, in a supercell of 48 atoms whose images lie 10.5 Å apart. There, at one mean-value k-point, away from Γ, VASP relaxed 13 defect structures with PBEsol, and then, with r²SCAN, the best at each charge that the defect held. A relaxation stops, often at its first step in the second functional, once it is predicted to gain under 4 meV more in the first or 8 meV in the second, and that gain is counted. One that runs out of steps may have up to 50 meV left. The size correction (after Kumagai and Oba) uses a static permittivity of 14.2 to 17.0 by axis, from our DFT code's perturbation theory with r²SCAN. That functional gives this crystal next to no gap, so the permittivity is a rough one, from a coarse k-mesh that avoids the points of high symmetry.", "The remaining notes are on the crystal's structure and ground state.", "r²SCAN puts Cu's and Ag's filled d levels too high, so such a compound's gap is typically 0.6 to 1.1 eV too narrow, and can close."], "caution": "Some of these results are doubtful; see the notes after them.", "structure": {"cell": {"a": 7.993, "b": 7.996, "c": 6.811, "beta": 125.59}, "sites": [["Cu", "4b", 0, 0.2354, 0], ["Hg", "2a", 0.4927, 0, 0.4815], ["Sn", "2a", 0.9855, 0, 0.4834], ["Se", "2a", 0.3779, 0, 0.7762], ["S", "2a", 0.8892, 0, 0.7654], ["S", "4b", 0.351, 0.2607, 0.2053]], "relaxed_in": "r²SCAN", "starting_structure": "a calculated one from the Open Quantum Materials Database"}, "values": {"host_band_gap_eV": 0.62, "stable_charges": [0], "transition_levels": []}, "ground_state": {"method": "r²SCAN", "program": "our DFT code", "energy_above_hull_meV_per_atom": 26, "magnetic_order": "none"}, "notes_on_the_results": {"notes": ["VASP then ran HSE06 on one of the defect's structures and on the perfect cell, with the atoms held. Those are the states that were stable in r²SCAN or might become so, and the hybrid hasn't tested any other charge. The valence-band top is the perfect cell's highest level, moved by r²SCAN's step from its k-point to the true top, and the gap of 0.6 eV is HSE06's by our DFT code. Spin–orbit coupling is left out, and may narrow that gap by up to a few tenths of an eV.", "The defect is neutral at every Fermi level, with no level found in the gap. No positive state was found to be stable in the gap. No negative state was found to be stable in the gap.", "Counting from the valence-band top, the study from r²SCAN's energies, in the same gap, has no level in the gap.", "At a charge of 0, its 2 nearest Cu (at first 2.45 Å away) move about 0.45 Å outwards, its nearest Sn (at first 2.56 Å away) moves about 0.4 Å inwards, and its nearest Hg (at first 2.65 Å away) moves about 0.7 Å inwards.", "In r²SCAN the crystal's bands meet or nearly do, so its step to the valence-band top is rough."]}, "run_times": {"this_property": ["Our DFT code, r²SCAN single point (8 atoms, 60 k-points): 6 s on 4 vCPUs (AMD EPYC).", "Our DFT code, HSE06 single point with band energies, 2 runs (8 atoms, 80 k-points): 1.7 min (bands at 5 k-points) and 2.6 min (bands at 2 k-points) on 16 vCPUs (Intel Xeon).", "Our DFT code, HSE06 single point (8 atoms, 80 k-points): 80 s on 16 vCPUs (Intel Xeon).", "Our DFT code, r²SCAN single point with band energies (8 atoms, 5×5×5 k-mesh, bands at 4 k-points): 12 s on 4 vCPUs (AMD EPYC).", "Our DFT code, r²SCAN DFPT permittivity and Born charges with their ground state (8 atoms, 48 k-points): 3.1 min on 16 vCPUs (Intel Xeon).", "Our DFT code, r²SCAN DFPT Γ-point phonons with their ground state (8 atoms, 48 k-points): 11 min on 16 vCPUs (Intel Xeon).", "pydefect, finite-size charge corrections, 11 runs: 2 s each on 4 vCPUs (AMD EPYC), summing to 22 s.", "Its runs, timed or not, include those on the perfect crystal, and the semilocal search for the defect's structures."]}}